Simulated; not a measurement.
{"formula": "InGa4Al", "space_group": "C2/m", "property": "Bader charges", "method": {"name": "r²SCAN, with Bader's analysis of the density", "program": "our DFT code", "known_error": "In our tests on over 100 crystals, our DFT code's and VASP's mean charges of an element differed by 0.01 e in the median, and by about 0.3 e at most, in perchlorates, where our DFT code's match a calculation with all the electrons."}, "notes": ["Sites are numbered by element in the order of the structure's list, and are given only where an element's atoms differ by 0.05 e or more.", "A Bader charge is not an oxidation state: in a salt it's usually smaller, and in an alloy it also counts how the atoms share the space.", "Our own script averages the atoms' charges, and gives any maximum of the density on a bond between two like atoms of a non-metal or metalloid to those atoms.", "Electrons between the atoms, as in an electride, count as an atom's unless the density has a maximum there."], "structure": {"cell": {"a": 6.754, "b": 4.815, "c": 7.444, "beta": 99.79}, "sites": [["In", "2a", 0, 0, 0], ["Ga", "4i", 0.3194, 0, 0.7734], ["Ga", "4i", 0.3429, 0, 0.3484], ["Al", "2c", 0, 0, 0.5]], "relaxed_in": "r²SCAN", "starting_structure": "a calculated one from the Alexandria database"}, "values": {"mean_charges_e": {"In": 0.31, "Ga": -0.28, "Al": 0.81}, "charges_of_unlike_sites_e": {"Ga1": -0.19, "Ga2": -0.37}, "mean_basin_volumes_Å3": {"In": 24.4, "Ga": 20.3, "Al": 13.7}}, "ground_state": {"method": "r²SCAN", "program": "our DFT code", "energy_above_hull_meV_per_atom": 110, "magnetic_order": "none"}, "run_times": {"this_property": ["Our DFT code, r²SCAN single point with Bader charges (6 atoms, 845 k-points): 30 s on 4 vCPUs (AMD EPYC)."]}}